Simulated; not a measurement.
{"formula": "Ba2InTe4", "space_group": "P-1", "property": "spin–orbit splittings at the band edges", "method": {"name": "r²SCAN with spin–orbit coupling", "program": "dft", "known_error": "In our tests on 11 semiconductors with no atom heavier than tellurium, r²SCAN's split-off energies were typically 5% under the measured ones (in Carrier and Wei, arXiv:cond-mat/0403409), while its gaps are usually too narrow, and its spin splittings have had only one test against measurement (Sakano et al., arXiv:1205.3005)."}, "notes": ["The bands, and so the gap, were made self-consistent with spin–orbit coupling, with no atom moved.", "The crystal has an inversion, which with time reversal keeps every level twofold, so no band's spins are split.", "Coordinates of k are in the reciprocal axes of the conventional cell.", "The remaining notes are on the crystal's structure and ground state.", "Without spin–orbit coupling, a narrow gap in r²SCAN+rVV10 of a compound of Sb, Te, Hg or Tl can be too wide as well as too narrow."], "structure": {"cell": {"a": 6.916, "b": 11.169, "c": 14.346, "alpha": 104.55, "beta": 90.18, "gamma": 91.07}, "sites": [["Ba", "2i", 0.2407, 0.0781, 0.3753], ["Ba", "2i", 0.2533, 0.4411, 0.1119], ["Ba", "2i", 0.2575, 0.6207, 0.4773], ["Ba", "2i", 0.2556, 0.8919, 0.8496], ["In", "2i", 0.146, 0.8026, 0.1056], ["In", "2i", 0.3405, 0.2037, 0.6975], ["Te", "2i", 0.0487, 0.3558, 0.3117], ["Te", "2i", 0.2388, 0.3339, 0.5676], ["Te", "2i", 0.2443, 0.0446, 0.1133], ["Te", "2i", 0.246, 0.6227, 0.9432], ["Te", "2i", 0.2592, 0.2187, 0.8898], ["Te", "2i", 0.2609, 0.9536, 0.6042], ["Te", "2i", 0.2526, 0.7476, 0.2803], ["Te", "2i", 0.4514, 0.3561, 0.3088]], "relaxed_in": "r²SCAN+rVV10", "starting_structure": "a guess, made by putting other elements into another crystal's structure, and relaxing or resizing it with learned potentials"}, "values": {"r²SCAN_gap_without_the_coupling_eV": 0.78, "r²SCAN_gap_with_the_coupling_eV": 0.72, "valence_top_at": "near k = (−0.42, 0.02, 0.25)", "conduction_bottom_at": "zone-boundary point k = (0.5, 0, 0)", "valence_spin_splitting_meV": 0, "valence_spin_splitting_coefficient_α_eV_Å": 0, "conduction_spin_splitting_meV": 0, "conduction_spin_splitting_coefficient_α_eV_Å": 0}, "ground_state": {"method": "r²SCAN+rVV10", "program": "dft", "energy_above_hull_meV_per_atom": 17, "magnetic_order": "none"}, "notes_on_the_results": {"notes": ["Without the coupling, neither edge is a threefold level that lies clear of the other bands, so no split-off energy is given."]}, "run_times": {"this_property": ["r²SCAN single point, 2 runs (28 atoms): 13 s (12 k-points) and 54 s (48 k-points) on 16 vCPUs (Intel Xeon).", "r²SCAN single point with band energies, 3 runs (28 atoms, 24 k-points): from 26 s (bands at 15 k-points) to 55 s (bands at 38 k-points) on 16 vCPUs, summing to 2.3 min.", "r²SCAN+SOC single point with band energies (28 atoms, 16 k-points, with a search for the band edges over many further k-points): 2.8 min on 16 vCPUs (Intel Xeon).", "Together these used 98 vCPU-minutes."]}}